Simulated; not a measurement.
{"fragment": "Cl", "formula": "Cl", "covered_by": "Ni*, 9 in the cell, or 7.8 a nm²", "face": "NiSi(111)", "about": "Part of a network of reactions for the thermal atomic layer deposition of NiSi on itself. The slab was cut from the crystal at rev-vdW-DF2's lattice (a = 5.156, b = 3.364, c = 5.600 Å), and is 8.2 Å thick, with its lowest 57% of atoms held and Ni and Si outermost. In rev-vdW-DF2 it had the lowest surface energy, by only 1 to 3%, of 39 endings of 9 low-index faces that aren't polar, each in its smallest cell, at chemical potentials midway between those of the film's equilibria with its two neighbouring solids. In rev-vdW-DF2's tests of this slab with Cl, CO and an adatom, a finer k-mesh than the energies' moved an energy of adsorption by up to 0.01 eV (0.8%), a wider cell (where the site was the same) by 0.009 eV (0.7%), and more held layers by 0.03 eV (2.3%), where the percentages are of those energies' mean size.", "method": "Plane-wave PAW DFT in our DFT code. rev-vdW-DF2 made the structures and vibrations, from starts that learned potentials proposed, and r²SCAN+rVV10, optB88-vdW and RPBE are single points on those structures. optB88-vdW is close kin to rev-vdW-DF2, so their agreement shows little. RPBE has no dispersion, so it binds large fragments too weakly, to the slab and to each other. A star marks what is adsorbed. Energies are electronic, with no zero-point energy unless they say so. PET-MAD ran with D3 dispersion. The slab is Ni42Si48, with its lowest 51 atoms held, in a cell of 1.16 nm² by 25 Å, with a dipole correction. Its k-mesh is 2×2 shifted for structures and 3×3 shifted for energies, which are extrapolated from a Gaussian smearing of 0.2 eV. Each energy had a search for lower electronic states. rev-vdW-DF2's also tested for a magnet, and the other methods have spin only where it found one. But r²SCAN+rVV10, which favours magnets, was tried with spin on this layer in any case. In a bond or a structure the slab's atoms are marked (s) and the layer's (l), and z is from the slab's highest atom under the layer alone. Atoms count as bonded within 1.22 times the sum of their covalent radii plus 0.1 Å, and hollows of different stacking aren't told apart. Wavenumbers are with the slab held still, so by the reduced mass the stretch of a bond to one of its atoms is too low, by up to about half where that atom is much the lighter. The layer is held still too, so the stretch of a heavy atom's bond to one of its light atoms can be several times too low. The layer serves as the surface. Its atoms stay near their places in the lowest arrangement found in which all touch the slab, and none of the slab's moves by over about 1.8 Å. Each energy is taken against that layer alone. Whatever the equation names is added to the whole layer. Whether such a layer would form, or last at a process's temperature, isn't tested here.", "the_layer_alone_in_rev-vdW-DF2": {"copies_by_their_bonds": {"Ni to 1 Ni and 3 Si": 6, "Ni to 2 Ni and 3 Si": 3}, "contacts_of_bonding_length_between_copies": {"Ni–Ni": 9}}, "known_errors": ["Against 9 binding energies of H, O and small molecules on Ru, Rh and Ir, derived from measurements, the mean absolute error was 0.33 eV (29% of the mean size) in rev-vdW-DF2, 0.49 (43%) in r²SCAN+rVV10, 0.33 (29%) in optB88-vdW and 0.29 (25%) in RPBE. In rev-vdW-DF2, all of them were too strong. RPBE's error is mostly that of NH₃ and two alkanes, which it binds too weakly or not at all. In rev-vdW-DF2, 7 differences between them of over 0.2 eV (0.61 on average) were 25% off, and 100% had the right sign. So rev-vdW-DF2 missed our pass mark (0.2 eV and 25%, with differences under 50% off and 85% right in sign). Trends between faces are barely tested. No measured case had a halogen, a precursor or a large ligand, or was on Mo or a compound.", "That check is of clean faces. Among spectators only two values were checked, water's binding among O on Ru and CO's barrier to burning among O on Rh (with 0.44 of a layer, against the measured 0.5), and the mean absolute error was 0.18 eV (20% of the mean size) in rev-vdW-DF2, 0.33 (37%) in r²SCAN+rVV10, 0.18 (21%) in optB88-vdW and 0.27 (30%) in RPBE. These are too few for a pass.", "A lower arrangement may exist. A fragment that is no step's reactant has seldom had such a start.", "Of 161 random states and tops on covered faces, a search twice as long from another seed found one lower by over 0.1 eV for 29 (18%), by 1.12 eV at most, and only a higher one for 25. It found one for 1 of the 2 that had none.", "In 14 random cases with no spin in the narrower cells, VASP's r²SCAN+rVV10 gave the saddles' heights over their two ends within 0.008 eV of this program's on average (1.0% of their mean size), and 0.04 eV at worst."], "search": "The learned potential PET-MAD relaxed 32 starts. Another learned potential relaxed the lowest again, with more starts. DFT relaxed 2 of the proposed structures.", "reaction": "Cl(g) → Cl*", "its_energy_eV": {"covered": {"rev-vdW-DF2": -3.94, "r²SCAN+rVV10": -4.13, "optB88-vdW": -3.91, "RPBE": -3.51, "range": "0.62 eV, 16% of their mean size (0.22 eV without RPBE)", "signs": "agree"}, "clean": {"rev-vdW-DF2": -3.84, "r²SCAN+rVV10": -3.98, "optB88-vdW": -3.82, "RPBE": -3.45}}, "rise_from_the_clean_face_eV": {"rev-vdW-DF2": -0.11, "r²SCAN+rVV10": -0.15, "optB88-vdW": -0.1, "RPBE": -0.07, "range": "0.08 eV, 74% of their mean size (0.05 eV without RPBE)", "signs": "agree"}, "in_rev-vdW-DF2": {"bonded": "Cl to 2 Ni", "bonded_on_the_clean_face": "Cl to 1 Si", "bonds_to_the_slab_Å": {"Cl1–Ni(l)": [2.23, 2.24]}, "bader_charge_e": -0.51, "work_function_eV": {"the_layer_alone": 4.85, "with_it": 5.14}, "wavenumbers_cm-1": "56 154 264", "structure_Å": "Cl1 0.00 0.00 2.51; Ni(l) -0.20 -1.06 0.55; Ni(l) 0.04 1.45 0.81"}, "run_times": ["a search for a fragment's layers with the learned potential PET-MAD (117 atoms): 2,787 s on 16 vCPUs (AMD EPYC).", "anneals by molecular dynamics, and relaxations with a learned potential, and not DFT (99 atoms): 106 s on one shared H100.", "relaxations with a learned potential, and not DFT, 2 runs (99 to 100 atoms): 1 to 7 s each on one shared H100.", "rev-vdW-DF2 relaxation of a slab in our DFT code, 6 runs (99 to 100 atoms): 80 to 223 s each on 16 vCPUs (AMD EPYC, Intel Xeon).", "rev-vdW-DF2 single point on a slab in our DFT code, with a search for lower electronic states, 3 runs (99 to 100 atoms): 52 to 447 s each on 16 vCPUs (AMD EPYC, Intel Xeon).", "a search for a fragment's poses with the learned potential PET-MAD (100 atoms): 93 s on 16 vCPUs (Intel Xeon).", "r²SCAN+rVV10 single point on a slab in our DFT code, with a search for lower electronic states, 4 runs (99 to 100 atoms): 136 to 623 s each on 16 vCPUs (AMD EPYC, Intel Xeon).", "optB88-vdW single point on a slab in our DFT code, with a search for lower electronic states, 2 runs (99 to 100 atoms): 61 to 101 s each on 16 vCPUs (AMD EPYC, Intel Xeon).", "RPBE single point on a slab in our DFT code, with a search for lower electronic states, 2 runs (99 to 100 atoms): 41 to 71 s each on 16 vCPUs (AMD EPYC).", "rev-vdW-DF2 force constants of an adsorbate by finite differences in our DFT code (100 atoms): 89 s on 16 vCPUs (AMD EPYC)."]}